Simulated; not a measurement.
{"formula": "MoCrRh6", "space_group": "P4/mmm", "property": "magnetic ground state among collinear orders", "method": {"name": "r²SCAN", "program": "our DFT code", "known_error": "On metals of V to Ni other than oxides and halides in our tests, it told rightly whether a magnet has a net moment or is an antiferromagnet in 82 of 96, made strong magnets' net moments 14% too large on average, and gave moments to 13 of 22 that have no magnetic order. Its competing phases and elements may have used any of our builds. Put on one zero, their energies agreed within 0.13 meV per atom in nine of ten, but about one magnetic run in fifty ended in another state."}, "notes": ["The moments are spins alone, and a site's is that within a sphere whose radius is about 0.4 of its atom's shortest bond.", "A label such as Rh1 counts that element's sites, in the structure's order.", "The polarisation is averaged over about 0.1 eV.", "Moments that are too large can reverse the polarisation's sign, as they do in iron.", "r²SCAN puts the magnetic metals Cr, Fe and Co too low in energy beside many of their compounds, so one that has been made can seem unstable, most of all where that element is among its competing phases.", "In our tests r²SCAN made most magnetic metals' net moments too large, a few by over half. A weak moment can be several times too large, and even a large one may not be real."], "caution": "Some of these results are doubtful; see the notes after them.", "values": {"magnetic_order": "ferromagnetic", "kind_of_order_is_decided_in_this_method": true, "net_moment_μB_per_formula_unit": 2.28, "magnetisation_T": 0.24, "site_moments_μB": {"Mo": 0.16, "Cr": 2.87, "Rh1": -0.16, "Rh2": -0.14}, "spin_polarisation_at_fermi_level_percent": 36, "list_of_orders": [{"order": "parallel spins", "energy_meV_per_magnetic_atom": 0}, {"order": "spins opposed in all of the Cr–Cr pairs at 3.81 Å and none at 5.39 Å", "energy_meV_per_magnetic_atom": 16.2}, {"order": "spins opposed in half of the Cr–Cr pairs at 3.81 Å and none at 5.39 Å", "energy_meV_per_magnetic_atom": 21}, {"order": "spins opposed in none of the Cr–Cr pairs at 3.81 Å and all at 5.39 Å", "energy_meV_per_magnetic_atom": 40}]}, "structure": {"cell": {"a": 5.388, "c": 3.811}, "sites": [["Mo", "1a", 0, 0, 0], ["Cr", "1c", 0.5, 0.5, 0], ["Rh", "2f", 0, 0.5, 0], ["Rh", "4k", 0.2488, 0.2488, 0.5]], "relaxed_in": "r²SCAN", "starting_structure": "a calculated one from the Alexandria database"}, "ground_state": {"method": "r²SCAN", "program": "our DFT code", "energy_above_hull_meV_per_atom": 14}, "repeats": [{"of": "relaxation and ground state", "report": ["VASP relaxed MoCrRh₆ again in r²SCAN, from our DFT code's structure but with its own starting spins, with VASP's own PAW files and energies of the elements. Our DFT code's values are in brackets.", "It has space group P4/mmm, with a = 5.388 Å (5.388 Å), c = 3.812 Å (3.811 Å).", "Formation energy: −0.196 eV per atom (−0.194).", "Volume: 13.83 Å³ per atom (13.83).", "Gap: 0.00 eV (0.00).", "Net moment: 2.32 μB per formula unit (2.28).", "Largest site moment: 2.87 μB (2.87).", "Magnetism: ferromagnetic, with a net moment of 2.32 μB per formula unit (μ₀M = 0.245 T). The moments within atomic spheres, whose radii are about 0.4 of each atom's shortest bond and so grow with it, are Mo 0.17, Cr 2.87, Rh1 −0.16, Rh2 −0.14 μB.", "This is the lowest state found from eight collinear starts. On the structure relaxed from parallel spins, rougher runs with fewer k-points give the states these energies in meV per Cr, by the share of Cr–Cr pairs that are opposed: parallel, 0; all at 3.81 Å and none at 5.39 Å, +17.5; half at 3.81 Å and none at 5.39 Å, +18.5; none at 3.81 Å and all at 5.39 Å, +43. With the full k-points, and relaxed only where that promised a gain, the best other state lies 19.2 meV per Cr higher. The list leaves out further states, from +52 up."], "run_times": {"this_calculation": ["VASP, r²SCAN single point, 6 runs (8 atoms, light settings): from 2.7 min (48 k-points, spin-polarised) to 7.4 min (384 k-points, spin-polarised) on 4 vCPUs (AMD EPYC), summing to 34 min.", "VASP, r²SCAN single point, 8 runs (spin-polarised): from 4.1 min (8 atoms, 432 k-points) to 56 min (32 atoms, 100 k-points, light settings) on 16 vCPUs, summing to 2.2 h.", "The learned potential PET-OMat, finite-difference Hessian to precondition DFT's relaxation, 2 runs (8 atoms): 9 s each on 4 vCPUs (AMD EPYC).", "VASP, r²SCAN relaxation, 2 runs (8 atoms, spin-polarised, 2 steps): 5.7 min (180 k-points) and 6.8 min (432 k-points) on 16 vCPUs (AMD EPYC).", "VASP, r²SCAN single point with band energies (8 atoms, 432 k-points, bands at 118 k-points, spin-polarised): 7.0 min on 16 vCPUs (Intel Xeon).", "Together these used 43 vCPU-hours."]}}], "notes_on_the_results": {"notes": ["By their coarse meshes of k-points, the list's energies can be several meV off.", "This is the lowest state found from eight collinear starts. The list's distances and energies, per Cr, are from rougher runs with fewer k-points, on the structure relaxed from parallel spins. With the full k-points, and relaxed only where that promised a gain, the best other state lies 18.6 meV per Cr higher. The list leaves out further states, from +48 up."]}}